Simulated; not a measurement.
{"formula": "Nb2MoSe6", "space_group": "C2/m", "property": "Bader charges", "method": {"name": "r²SCAN+rVV10, with Bader's analysis of the density", "program": "our DFT code", "known_error": "In our tests on over 100 crystals, our DFT code's and VASP's mean charges of an element differed by 0.01 e in the median, and by about 0.3 e at most, in perchlorates, where our DFT code's match a calculation with all the electrons."}, "notes": ["Sites are numbered by element in the order of the structure's list, and are given only where an element's atoms differ by 0.05 e or more.", "A Bader charge is not an oxidation state: in a salt it's usually smaller, and in an alloy it also counts how the atoms share the space.", "Our own script averages the atoms' charges, and gives any maximum of the density on a bond between two like atoms of a non-metal or metalloid to those atoms.", "Electrons between the atoms, as in an electride, count as an atom's unless the density has a maximum there."], "structure": {"cell": {"a": 16.425, "b": 3.445, "c": 7.511, "beta": 111.13}, "sites": [["Nb", "4i", 0.353, 0, 0.7083], ["Mo", "2a", 0, 0, 0], ["Se", "4i", 0.1679, 0, 0.0633], ["Se", "4i", 0.1728, 0, 0.5691], ["Se", "4i", 0.4901, 0, 0.2492]], "relaxed_in": "r²SCAN+rVV10", "starting_structure": "a calculated one from the Alexandria database"}, "values": {"mean_charges_e": {"Nb": 1.62, "Mo": 0.9, "Se": -0.69}, "charges_of_unlike_sites_e": {"Se1": -0.67, "Se2": -0.76, "Se3": -0.63}, "mean_basin_volumes_Å3": {"Nb": 13.0, "Mo": 14.7, "Se": 26.3}}, "ground_state": {"method": "r²SCAN+rVV10", "program": "our DFT code", "energy_above_hull_meV_per_atom": 76, "magnetic_order": "none"}, "run_times": {"this_property": ["Our DFT code, r²SCAN+rVV10 single point with Bader charges (9 atoms, 450 k-points): 17 s on 16 vCPUs (AMD EPYC)."]}}